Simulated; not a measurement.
{"formula": "ZrTiPd", "space_group": "Amm2", "property": "orbital make-up of the electronic states", "method": {"name": "r²SCAN, with Löwdin's projections of the states", "program": "our DFT code", "known_error": "In our tests on 61 crystals, our DFT code and VASP agreed within 0.05 eV on a centre and 1 point on a share nine times in ten, but another choice of orbitals often changes a share by 10 to 60% of itself, and typically moves a centre by 0.1 eV, or by 0.3 for an early metal's d and 0.7 for a metal's p."}, "notes": ["Our DFT code projects the states on free atoms' orbitals, made orthogonal by Löwdin's method, and our own script averages over energy, so counts and shares are approximate.", "A shell's centre is the mean energy of the middle 80% of its filled states, over all its element's atoms, and its marks are the means around their 10% and 90% points. Its count includes its share of the bonds, so a formally empty shell has one too.", "Energies are from the Fermi level, and states are counted down to −12 eV, or −17 for Zr 4d and Ti 3d. A shell may have gaps between its marks, so its centre is a mean and needn't be a level. Weight in a distant band can pull a mark far out, and the centre too.", "Densities of states are of both spins, and are converged to about 5%, except beside narrow peaks and in dips. Those at the Fermi level are averaged over about 0.1 eV, so beside a steep edge they take in its tail.", "The rest of the states lies in shells that aren't named, such as most elements' outer s, or in no orbital, as between the atoms. Most metals' empty p shells aren't projected on, so their neighbours' counts and shares take in part of that weight."], "caution": "The crystal's structure or ground state is in some doubt; see the notes after the results.", "values": {"filled_shells": {"Zr 4d": {"electrons_per_atom": 3.0, "centre_eV": -1.49, "lower_mark_eV": -4.1, "upper_mark_eV": -0.2}, "Ti 3d": {"electrons_per_atom": 2.9, "centre_eV": -1.33, "lower_mark_eV": -4.0, "upper_mark_eV": -0.2}, "Pd 4d": {"electrons_per_atom": 9.2, "centre_eV": -3.84, "lower_mark_eV": -4.9, "upper_mark_eV": -2.3}}, "states_at_the_fermi_level_per_eV_per_atom": 1.12, "mean_states_per_eV_per_atom_in_ranges_from_the_fermi_level": {"−1.5 to 0 eV": 1.06, "−0.3 to 0 eV": 1.15, "0 to 0.3 eV": 1.15, "0 to 1.5 eV": 1.05}, "shares_at_the_fermi_level_percent": {"Zr 4d": 42, "Ti 3d": 35, "Pd 4d": 9, "the rest": 13}, "states_at_the_fermi_level_per_eV_per_atom_of_its_element": {"Zr 4d": 1.42, "Ti 3d": 1.18, "Pd 4d": 0.29}}, "structure": {"cell": {"a": 8.597, "b": 5.466, "c": 9.233}, "sites": [["Zr", "4c", 0.1932, 0, 0], ["Zr", "4c", 0.3112, 0, 0.3353], ["Ti", "2a", 0, 0, 0.4885], ["Ti", "2b", 0.5, 0, 0.8059], ["Ti", "4d", 0, 0.2432, 0.2522], ["Pd", "4c", 0.2453, 0, 0.6633], ["Pd", "4e", 0.5, 0.2432, 0.0557]], "relaxed_in": "r²SCAN", "starting_structure": "a calculated one from the Materials Project"}, "ground_state": {"method": "r²SCAN", "program": "our DFT code", "energy_above_hull_meV_per_atom": 49, "magnetic_order": "ferromagnetic", "kind_of_order_is_decided_in_this_method": false}, "notes_on_the_results": {"notes": ["Within 1.5 eV of the Fermi level the density of states, per eV and atom and averaged over about 0.1 eV, is highest (1.26) at −0.35 eV. Within 1.5 eV of the Fermi level it is lowest (0.73) at the upper end of that range.", "The remaining notes are on the crystal's structure and ground state.", "The magnetic order is undecided, since the lowest states are too close to rank with confidence. DFT often gives a metal weak moments that the real one lacks, so this one's may not be real."]}, "run_times": {"this_property": ["Our DFT code, r²SCAN single point with density of states (12 atoms, 256 k-points, 1,568-point k-mesh for the density of states, spin-polarised): 5.1 min on 16 vCPUs (Intel Xeon)."]}}